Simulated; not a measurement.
{"step": "SiF3* → SiF2* + F*", "face": "Ru(0001)", "about": "Part of a network of reactions for the thermal atomic layer deposition of Ru on itself. The slab was cut from the crystal at rev-vdW-DF2's lattice (a = 2.711, c = 4.276 Å), and is 6.4 Å thick, with its lowest 50% of atoms held. In rev-vdW-DF2's tests of this slab with Cl, CO and an adatom, a finer k-mesh than the energies' moved an energy of adsorption by up to 0.01 eV (0.5%), a wider cell (where the site was the same) by 0.01 eV (0.6%), and more held layers by 0.07 eV (3.3%), where the percentages are of those energies' mean size.", "method": "Plane-wave PAW DFT in our DFT code. rev-vdW-DF2 made the structures and vibrations, from starts that learned potentials proposed, and r²SCAN+rVV10, optB88-vdW and RPBE are single points on those structures. optB88-vdW is close kin to rev-vdW-DF2, so their agreement shows little, and RPBE has no dispersion, so it binds large fragments too weakly. A star marks what is adsorbed. Each fragment is alone in its cell on a clean face, where a film that grows is crowded and rough. Energies are electronic, with no zero-point energy unless they say so. The slab is Ru64, with its lowest 32 atoms held, in a cell of 1.02 nm² by 22.5 Å, with a dipole correction. Its k-mesh is 2×2 shifted for structures and 3×3 shifted for energies, which are extrapolated from a Gaussian smearing of 0.2 eV. Each energy had a search for lower electronic states. rev-vdW-DF2's also tested for a magnet, and the other methods have spin only where it found one. Wavenumbers are with the slab held still, so by the reduced mass the stretch of a bond to one of its atoms is too low, by up to about half where that atom is much the lighter. Reactants and products are each at their lowest found, and apart, from runs that aren't among those timed here. Atoms count as bonded within 1.22 times the sum of their covalent radii plus 0.1 Å, and hollows of different stacking aren't told apart.", "search": "The learned potential PET-MAD began 18 scans and 40 guesses with the bonds half made, and refined the lowest, which it also tried at 24 other places. Another learned potential climbed from 32 copies of the lowest tops. DFT tried 4 of the lowest paths, and a lower one may exist. Moves between sites and conformers are taken to be faster than the step. One calculator jumped between all these structures, which is the likely cause of any warning on its trajectory's energy.", "known_errors": ["Against 15 barriers of small molecules on Ru, Rh, Ir and NiAl, derived from measurements (three are those of functionals that match molecular beams, one of them RPBE), the mean absolute error was 0.41 eV (46% of the mean size) in rev-vdW-DF2, 0.50 (55%) in r²SCAN+rVV10, 0.35 (39%) in optB88-vdW and 0.16 (18%) in RPBE. On average rev-vdW-DF2 put the 7 from the gas 0.56 eV (77%) too low, the 5 splittings on the surface 0.29 eV (31%) too low and the 3 recombinations 0.28 eV (22%) too high. In rev-vdW-DF2, 29 differences between them of over 0.2 eV (0.87 on average) were 58% off, and 86% had the right sign. So rev-vdW-DF2 missed our pass mark (0.2 eV and 25%, with differences under 50% off and 85% right in sign). RPBE met it. Trends between faces are barely tested. No measured case had a halogen, a precursor or a large ligand, or was on Mo or a silicide.", "A random 162 steps were searched again on PET-MAD alone, about three times as hard and from another seed. In rev-vdW-DF2 its top was over 0.1 eV lower (about 14% of a typical barrier) in 24, and that much higher in 11. Only 10 of the lower ones were converged saddles that lead to the products, and those were at most 0.5 eV lower.", "As a test of the program alone, VASP made r²SCAN+rVV10 single points on the same structures for 1099 steps of smaller fragments without spin. Its barriers differed from our DFT code's by a mean 0.004 eV (0.6% of their mean size), and by at most 0.03."], "outcome": "The top is a saddle that was converged on DFT's forces, with a negative curvature along its mode. DFT relaxations from its two sides gave the structures before and after it. Those could stop at 0.05 eV/Å, so either may be a shelf and no true minimum.", "top_above_the_reactants_eV": {"rev-vdW-DF2": 1.09, "r²SCAN+rVV10": 1.16, "optB88-vdW": 1.12, "RPBE": 1.11, "range": "0.07 eV, 6% of their mean size (0.07 eV without RPBE)"}, "reaction_energy_eV": {"rev-vdW-DF2": 0.71, "r²SCAN+rVV10": 0.77, "optB88-vdW": 0.75, "RPBE": 0.73, "range": "0.06 eV, 8% of their mean size (0.06 eV without RPBE)", "signs": "agree"}, "rates": {"about": "By transition-state theory, at kT/h over the highest in free energy of the top and the two sides, with no tunnelling, diffusion or count of equivalent paths. Where two fragments meet, a constant is per site, and is to be multiplied by both coverages. The adsorbate's atoms vibrate harmonically on a rigid slab, with imaginary modes and those under 50 cm⁻¹ raised to that, which understates the entropy of what is loosely bound.", "°C": [200, 300, 400], "forward": {"rev-vdW-DF2_zero_point_change_to_the_top_eV": -0.04, "rev-vdW-DF2_prefactor_over_the_top_at_300_°C_per_s": "7.3e+12", "log10_rate_constant_per_s": {"rev-vdW-DF2": [1.6, 3.6, 5.0], "r²SCAN+rVV10": [0.8, 2.9, 4.5], "optB88-vdW": [1.3, 3.4, 4.8], "RPBE": [1.4, 3.4, 4.9], "range": [0.8, 0.7, 0.5], "range_without_RPBE": [0.8, 0.7, 0.5]}}, "backward": {"rev-vdW-DF2_zero_point_change_to_the_top_eV": 0.0, "rev-vdW-DF2_prefactor_over_the_top_at_300_°C_per_s": "3.6e+12", "log10_rate_constant_per_s": {"rev-vdW-DF2": [8.5, 9.2, 9.7], "r²SCAN+rVV10": [8.3, 9.1, 9.6], "optB88-vdW": [8.7, 9.3, 9.8], "RPBE": [8.5, 9.3, 9.7], "range": [0.4, 0.2, 0.2], "range_without_RPBE": [0.4, 0.2, 0.2]}}}, "in_rev-vdW-DF2": {"apart": {"SiF3*": "Si to 3 Ru", "F*": "F to 3 Ru", "SiF2*": "Si to 3 Ru"}, "along_the_path": {"before": {"eV_against_the_top_on_the_structures_mesh": -1.08, "parting_Si2–F4_Å": 1.67, "bonded": "Si to 2 Ru"}, "top": {"eV_against_the_top_on_the_structures_mesh": 0.0, "parting_Si2–F4_Å": 2.45, "bonded": "Si to 3 Ru; F to 1 Ru"}, "after": {"eV_against_the_top_on_the_structures_mesh": -0.21, "parting_Si2–F4_Å": 3.19, "bonded": "Si to 3 Ru; F to 3 Ru"}}, "at_the_top": {"bonds_to_the_slab_Å": {"Si2–Ru(s)": [2.33, 2.49, 3.0], "F4–Ru(s)": [2.07]}, "own_bonds_Å": {"F1–Si2": 1.6, "Si2–F3": 1.61}, "bader_charge_e": -0.37, "bader_charges_e": {"F1": -0.85, "Si2": 1.98, "F3": -0.85, "F4": -0.65}, "work_function_eV": {"clean": 5.3, "with_it": 5.81}, "d_band_centre_of_the_bonded_atoms_when_clean_eV": -1.46, "largest_move_of_a_slab_atom_Å": 0.1, "wavenumbers_cm-1": "188i 32 65 105 128 135 189 219 360 415 810 857", "structure_Å": "F1 0.00 0.00 3.11; Si2 -0.98 -0.61 1.99; F3 -2.24 -1.11 2.86; F4 -2.00 1.62 1.94; Ru(s) -3.00 -1.61 0.01; Ru(s) -0.24 -1.63 0.03; Ru(s) -1.63 0.83 0.06"}}, "run_times": ["a search for a fragment's poses with the learned potential PET-MAD (68 atoms): 254 s on 16 vCPUs (Intel Xeon).", "a search for a step's saddles with the learned potential PET-MAD (68 atoms): 288 s on 16 vCPUs (AMD EPYC).", "rev-vdW-DF2 search for a saddle and its ends in our DFT code, with the learned potential PET-MAD choosing the steps, 2 runs (68 atoms): 963 to 1,096 s each on 16 vCPUs (Intel Xeon).", "rev-vdW-DF2 relaxation of a slab in our DFT code (64 atoms): 29 s on 16 vCPUs (AMD EPYC).", "rev-vdW-DF2 single point on a slab in our DFT code, with a search for lower electronic states, 3 runs (64 to 68 atoms): 16 to 310 s each on 16 vCPUs (AMD EPYC).", "r²SCAN+rVV10 single point on a slab in our DFT code, with a search for lower electronic states, 2 runs (64 to 68 atoms): 130 to 703 s each on 16 vCPUs (AMD EPYC, Intel Xeon).", "optB88-vdW single point on a slab in our DFT code, with a search for lower electronic states, 2 runs (64 to 68 atoms): 32 to 46 s each on 16 vCPUs (AMD EPYC).", "RPBE single point on a slab in our DFT code, with a search for lower electronic states, 2 runs (64 to 68 atoms): 24 to 88 s each on 16 vCPUs (AMD EPYC, Intel Xeon).", "searches for saddles and their ends with a learned potential, and not DFT (68 atoms): 14 s on one shared H100.", "rev-vdW-DF2 force constants of an adsorbate by finite differences in our DFT code (68 atoms): 1,805 s on 16 vCPUs (Intel Xeon)."]}